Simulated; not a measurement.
{"formula": "ZnC4N6", "space_group": "Pnma", "property": "core-level shift in X-ray photoemission", "of": {"line": "Zn 2p", "reference": "zinc, in space group 194"}, "method": {"name": "r²SCAN without spin–orbit coupling, with a core electron taken out of one atom in a supercell of 88 atoms, and the valence electrons relaxed (ΔSCF). Our own script subtracts the reference crystal's result", "program": "VASP 6.6.1, with our DFT code and pydefect 0.10.1 for a charged supercell's images", "known_error": "In our tests on 31 lines of mostly covalent crystals with a gap and no oxygen or halogen, it missed the measured shifts by 0.3 eV on average, usually too high, and by about 0.9 in diamond, AlN and ZnS, while in ionic oxides most shifts were about 1 eV too high."}, "notes": ["The hole leaves the supercell charged. The screening part includes a correction of +0.67 eV for its periodic images, with the electrons' permittivity of 2.1 to 3.1 that our DFT code gives in r²SCAN.", "Counted from the valence band's top, as the known error's measurements of such crystals are too, a shift tells as much of that top as of the atom's charge. Counted from the Fermi level, as most spectra are, the line would lie higher by up to that top's real distance from the conduction band. The top is r²SCAN's, whose error differs between kinds of state, so a small shift between two crystals with unlike tops may be the functional's.", "A positive shift is a higher binding energy than the reference's. The initial-state part is from the level's depth in the ground state, and the screening part is positive where the hole is screened less well than in the reference. Satellites, vibrations and surfaces are left out.", "The level's depth is from the crystal's own cell, and the screening part from two runs of the supercell with the same settings, with the hole and without. There the hole's atom is a species of its own, and the others may have softer PAW files.", "The reference was calculated at its measured structure.", "The remaining notes are on the crystal's structure and ground state.", "The gap in r²SCAN+rVV10 is typically 20 to 30% too narrow, by our tests."], "structure": {"cell": {"a": 7.659, "b": 7.6, "c": 11.332}, "sites": [["Zn", "4c", 0.2163, 0.25, 0.1558], ["C", "4c", 0.0643, 0.25, 0.478], ["C", "4c", 0.3627, 0.25, 0.4724], ["C", "8d", 0.2258, 0.1007, 0.7755], ["N", "4c", 0.0042, 0.25, 0.0649], ["N", "4c", 0.1612, 0.25, 0.8039], ["N", "4c", 0.2155, 0.25, 0.5259], ["N", "4c", 0.4188, 0.25, 0.0525], ["N", "8d", 0.2261, 0.0425, 0.2569]], "relaxed_in": "r²SCAN+rVV10", "starting_structure": "a measured one from the Crystallography Open Database"}, "values": {"binding_energy_from_the_valence_band_top_eV": 1020.24, "binding_energy_shift_eV": -1.56, "initial_state_part_eV": -3.68, "screening_part_eV": 2.12, "counted_from": "the valence band's top", "reference_counted_from": "the Fermi level"}, "ground_state": {"method": "r²SCAN+rVV10", "program": "our DFT code", "energy_above_hull_meV_per_atom": 293, "magnetic_order": "none"}, "run_times": {"this_property": ["Our DFT code, r²SCAN DFPT permittivity and Born charges with their ground state (44 atoms, 18 k-points, 32-point k-mesh for the field's response in a reduced basis): 4.0 min on 16 vCPUs (AMD EPYC).", "pydefect, image-charge correction: 2 s on 4 vCPUs (Intel Xeon).", "Its runs, timed or not, include those on its reference."]}}